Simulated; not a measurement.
{"formula": "Sc2AgZn6", "space_group": "P6/mmm", "property": "optical response and colour of a metal", "method": {"name": "r²SCAN", "program": "dft", "known_error": "In our tests on 21 metals, its reflectance near 633 nm missed the measured one by 4 percentage points in the median, but by 19 to 28 in copper, TiN and AuAl₂, and in an earlier test by 38 in VN."}, "notes": ["The spectrum is that of independent particles, without local fields or spin–orbit coupling. The free electrons' damping isn't calculated, but taken as 0.1 eV. The transitions between bands are smeared by 0.1 eV, and their lifetimes, which would smooth peaks and dips, are left out.", "A reflectance is a flat surface's at normal incidence, and the colour is that of its mirror reflection in daylight. They and ε are means over polarisations. The film is free-standing and has that mean ε, and the sunlight is AM1.5G. The sphere is far smaller than the wavelength, and a value for a range is a mean over photon energy. The dip is the lowest clear local minimum from 390 to 750 nm, and its place is only rough.", "The lowest plasmon is taken as the first energy at which ε₁ rises through zero with an ε₂ under 2, or under 5 if that zero is sharp. The strongest peak of energy loss can lie far higher. Over 8 eV ε₁ often grazes zero, so the plasmon can be many eV wide, and another zero could have counted. Its energy hasn't been tested against measurement."], "values": {"unscreened_plasma_energy_of_free_electrons_eV": 4.06, "least_unscreened_plasma_energy_over_polarisations_eV": 3.38, "polarisation_of_plasmon_and_onset": "along c", "lowest_plasmon_eV": 13.39, "interband_onset_eV": null, "reflectance_percent": {"450 nm": 49, "550 nm": 52, "633 nm": 58, "650 nm": 59}, "permittivity_at_633_nm": {"ε1": -5.9, "ε2": 17}, "dip_in_reflectance": {"wavelength_nm": 500, "reflectance_percent": 44}, "interband_ε2": {"0.5 eV": 47, "0.75 eV": 84, "1 eV": 46, "1.25 eV": 25, "1.5 eV": 21, "2 eV": 16, "3 eV": 17, "5 eV": 7.0}, "plasmonic_quality_−ε1/ε2_at_633_nm": 0.34, "colour_CIELAB": {"L*": 77, "a*": 6, "b*": 4, "C*": 7}, "sunlight_absorbed_by_an_opaque_piece_percent": 38, "daylight_through_a_10_nm_film_percent": 31, "width_of_hyperbolic_range_eV": 0.0, "absorption_of_a_small_sphere_in_water_um2_per_um3": {"400 to 700 nm": 16, "700 to 1350 nm": 5.3}, "mean_interband_ε2_from_800_to_2500_nm": 45}, "structure": {"cell": {"a": 7.518, "c": 3.037}, "sites": [["Sc", "2c", "1/3", "2/3", 0], ["Ag", "1a", 0, 0, 0], ["Zn", "6k", 0.33, 0, 0.5]], "relaxed_in": "r²SCAN", "starting_structure": "a calculated one from the Alexandria database"}, "ground_state": {"method": "r²SCAN", "program": "dft", "energy_above_hull_meV_per_atom": 64, "magnetic_order": "none"}, "notes_on_the_results": {"notes": ["The free electrons' plasma energy is 4.06 eV (3.4 across c and 5.2 along c). The plasmon is given for light polarised along c, where the crystal conducts best. With the transitions between bands, the lowest plasmon lies at 13.39 eV, where that polarisation's ε₁ rises through zero and ε₂, with the free electrons' part, is 0.65.", "Up to 8 eV, the mean ε₂ of the transitions between bands has local peaks of 84 at 0.8 eV and 17 at 3.0 eV. For light polarised along c, the ε₂ of the transitions between bands is already over 1 at 0.3 eV, the lowest energy that is looked at, so no onset is given. A clear window, in which it stays under 1 just above the plasmon, is looked for only where the plasmon lies under 5 eV.", "At 633 nm, by axis, ε is −3.5 + 16i across c and −11 + 20i along c. Depending on the polarisation, it reflects 55% across c and 66% along c, a contrast of 11 points.", "Between 0.5 and 5 eV, a small sphere of it in water absorbs with its most prominent peak at 2.36 eV, where its cross-section for each volume is 20 μm² per μm³ and ε is −4.6 + 12i for the polarisation that absorbs most. By 5 eV that cross-section has risen further, to 75. The sphere's plasmon needs ε₁ near −3.5 and a small ε₂.", "From 2.35 eV to 2.99 eV, ε₁ is negative for one polarisation and positive for another, and that is the widest of several such stretches. But to count as hyperbolic it has to be larger in size than ε₂ in both, and no such range is 0.05 eV wide. Within that stretch it comes nearest at 2.46 eV, where ε is 2.3 + 12i across c and −2.4 + 12i along c."]}, "run_times": {"this_property": ["r²SCAN single point with independent-particle optics (9 atoms, 504 k-points, 114 bands, k·p interpolation between the k-points): 86 s on 4 vCPUs (AMD EPYC)."]}}